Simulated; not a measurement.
{"formula": "CuSnF6", "space_group": "C2/c", "property": "effective masses", "method": {"name": "r²SCAN without spin–orbit coupling or phonons, as the bare bands' conductivity masses, averaged over each edge's carriers at 300 K", "program": "The DFT code and BoltzTraP2 26.3.1"}, "notes": ["A carrier's mass is the harmonic mean over directions.", "The distance to the next band is the least at one k-point, among the states within 0.1 eV of the edge.", "A density-of-states mass is that of one band with both spins which would hold as many carriers.", "The moments are held in their order, which a real crystal may have lost at 300 K. Another order, even of nearly the same energy, can halve or double a heavy mass.", "Coordinates of k are in the reciprocal axes of the conventional cell.", "The remaining notes are on the crystal's structure and ground state.", "r²SCAN can choose the wrong magnetic order, or give one to a crystal that really has none."], "caution": "Some of these results are doubtful; see the notes after them.", "values": {"electron_mass_mₑ": 7.2, "electron_masses_by_direction_mₑ": {"along [101]": 3.7, "along b": 13, "at 24° from a": 14}, "electron_density_of_states_mass_mₑ": 5.0, "effective_density_of_conduction_states_at_300_K_per_cm3": 2.8e+20, "conduction_bottom_at": "zone-boundary point k = (0, 1, 0)", "distance_to_the_next_conduction_band_of_its_spin_eV": 0.01, "distance_to_the_conduction_bottom_of_the_other_spin_eV": 1.89, "hole_mass_mₑ": 8.9, "hole_masses_by_direction_mₑ": {"at 2° from [10−1]": 4.7, "along b": 15, "at 25° from the normal to the bc plane": 19}, "hole_density_of_states_mass_mₑ": 5.1, "effective_density_of_valence_states_at_300_K_per_cm3": 2.9e+20, "valence_top_at": "Γ", "distance_to_the_next_valence_band_of_its_spin_eV": 0.0, "distance_to_the_valence_top_of_the_other_spin_eV": 0.83}, "structure": {"cell": {"a": 5.052, "b": 8.542, "c": 9.515, "beta": 94.5}, "sites": [["Cu", "4e", 0, 0.3278, 0.25], ["Sn", "4a", 0, 0, 0], ["F", "8f", 0.1371, 0.1676, 0.3775], ["F", "8f", 0.1607, 0.1538, 0.8835], ["F", "8f", 0.166, 0.4864, 0.3732]], "relaxed_in": "r²SCAN", "starting_structure": "a calculated one from the Alexandria database"}, "ground_state": {"method": "r²SCAN", "program": "dft", "energy_above_hull_meV_per_atom": 7, "magnetic_order": "ferromagnetic", "kind_of_order_is_decided_in_this_method": false}, "notes_on_the_results": {"notes": ["The gap of these bands, 1.04 eV, is well under HSE06's, 4.41, but HSE06 can overstate the gaps of such compounds, so either may be the nearer.", "The remaining notes are on the crystal's structure and ground state.", "The crystal's relaxation began in space group P-31c with 16 atoms in the primitive cell, and didn't keep that symmetry.", "The crystal lies 7 meV per atom above another structure of this formula, a measured one (COD 8103869) in space group P-1.", "The magnetic order is undecided, since the lowest states are too close to rank with confidence.", "The gap depends on the order: in r²SCAN and on the same k-points, another state, with opposed spins and no net moment, has a gap that is 0.18 eV wider.", "Without a U, the gap in r²SCAN of a compound with moments on an open d shell can be several times too narrow."], "on_the_method": {"known_error": "We have no test on magnets or on bands as narrow as its electrons' and holes', whose masses depend strongly on the functional, and whose real carriers often hop as small polarons."}}, "run_times": {"this_property": ["r²SCAN single point with band energies, 5 runs (16 atoms, 192 k-points, spin-polarised): from 19 s (bands at 87 k-points) to 41 s (bands at 320 k-points) on 16 vCPUs (AMD EPYC), summing to 2.5 min.", "BoltzTraP2, band interpolation and Boltzmann transport (16 atoms, 4 bands, 419 irreducible k-points): 6 s on 4 vCPUs (AMD EPYC).", "Together these used 41 vCPU-minutes."]}}